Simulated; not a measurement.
{"formula": "SrY2Si3O10", "space_group": "P-1", "property": "point defect", "of": {"defect": "Mg on Y's site", "site": ["Y", "2i", 0.3406, 0.237, 0.6903]}, "method": {"name": "HSE06 supercell at one k-point, with the atoms held where r²SCAN left them after a search in PBEsol, and corrected for its size", "program": "VASP 6.6.1, with our DFT code for the band gap and the permittivities, and pydefect 0.10.1 for the correction", "known_error": "Only two deep acceptors' levels were checked, which were 0.06 and 0.13 eV deeper than measured; it binds localised holes less deeply than our study in r²SCAN, by up to 2 eV in the widest gaps."}, "notes": ["Charges from +1 to −1 were calculated, in a supercell of 64 atoms whose images lie 9.5 Å apart. There, at one mean-value k-point, away from Γ, VASP relaxed nine defect structures with PBEsol, and then, with r²SCAN, the best at each charge that the defect held. A relaxation stops, often at its first step in the second functional, once it is predicted to gain under 4 meV more in the first or 8 meV in the second, and that gain is counted. One that runs out of steps may have up to 50 meV left. The size correction (after Kumagai and Oba) uses a static permittivity of 8.7 to 11.2 by axis. Of two sites it is on the one that is lowest at a charge of −1, by 0.41 eV in PBEsol. Its other charges were started only there, and on another site its levels may differ.", "Only the nearest neighbours are listed, so longer bonds may be left out.", "The remaining notes are on the crystal's structure and ground state.", "The gap in r²SCAN is typically 20 to 30% too narrow, by our tests."], "caution": "Some of these results are doubtful; see the notes after them.", "values": {"host_band_gap_eV": 6.82, "stable_charges": [0, -1], "further_charges_may_be_stable": true, "transition_levels": [{"charges": "0/-1", "above_valence_band_eV": 1.03, "below_conduction_band_eV": 5.79}]}, "structure": {"cell": {"a": 6.763, "b": 6.901, "c": 9.281, "alpha": 72.31, "beta": 86.39, "gamma": 88.05}, "sites": [["Sr", "2i", 0.0977, 0.4057, 0.3179], ["Y", "2i", 0.3406, 0.237, 0.6903], ["Y", "2i", 0.3609, 0.7458, 0.9927], ["Si", "2i", 0.1651, 0.8583, 0.3319], ["Si", "2i", 0.1726, 0.2272, 0.0412], ["Si", "2i", 0.3791, 0.755, 0.6273], ["O", "2i", 0.0303, 0.2781, 0.618], ["O", "2i", 0.0329, 0.7088, 0.0371], ["O", "2i", 0.1153, 0.0855, 0.2195], ["O", "2i", 0.2397, 0.8859, 0.4883], ["O", "2i", 0.2698, 0.5445, 0.7169], ["O", "2i", 0.3184, 0.3994, 0.0656], ["O", "2i", 0.3226, 0.1029, 0.9546], ["O", "2i", 0.3308, 0.7427, 0.2506], ["O", "2i", 0.3862, 0.8945, 0.7404], ["O", "2i", 0.4116, 0.2929, 0.4482]], "relaxed_in": "r²SCAN", "starting_structure": "a measured one from the Crystallography Open Database"}, "ground_state": {"method": "r²SCAN", "program": "our DFT code", "energy_above_hull_meV_per_atom": 0, "magnetic_order": "none"}, "notes_on_the_results": {"notes": ["VASP then ran HSE06 on two of the defect's structures and on the perfect cell, with the atoms held. Those are the states that were stable in r²SCAN or might become so, and the hybrid hasn't tested any other charge. The valence-band top is the perfect cell's highest level, moved by r²SCAN's step from its k-point to the true top, and the gap of 6.8 eV is HSE06's by our DFT code.", "As the Fermi level rises through the gap, the defect's charge goes from 0 to −1. (0/−1) lies 1.03 eV above the valence-band top and 5.79 eV below the conduction-band bottom. No positive state was found to be stable in the gap (but no starting structure put a second hole into the first one's distortion).", "Counting from the valence-band top, the study from r²SCAN's energies, in the same gap, has (0/−1) at 1.87 eV. That study's energy at a charge of 0 isn't plain r²SCAN's, whose self-interaction tends to spread a carrier. The trapped hole's energy is taken from its orbital, as calculated in the same structure without that carrier.", "At a charge of −1, it has 6 O at 2.05 to 2.29 Å, where Y had 6 O at 2.19 to 2.34 Å. At a charge of 0, with one unpaired electron and 72% of the atoms' spin on one O, it has 6 O at 2.09 to 2.25 Å, where Y had 6 O at 2.19 to 2.34 Å.", "With self-interaction taken out, the study in r²SCAN traps a hole 1.87 eV from the valence-band top, at a charge of 0. Methods can differ by half an eV or more on such a carrier, even on one structure.", "HSE06 often makes so wide a gap too narrow, by a few tenths of an eV or, in the widest, by over 2 eV, so levels may lie further from one edge or both than is given, and one just inside the true gap may be missed."]}, "run_times": {"this_property": ["Our DFT code, r²SCAN single point (32 atoms, 24 k-points): 6 s on 16 vCPUs (AMD EPYC).", "Our DFT code, HSE06 single point with band energies (32 atoms, 18 k-points, bands at 1 k-point): 2.8 min on 16 vCPUs (AMD EPYC).", "Our DFT code, r²SCAN single point with band energies (32 atoms, 54 k-points, bands at 4 k-points): 13 s on 16 vCPUs (Intel Xeon).", "Our DFT code, r²SCAN DFPT Γ-point phonons, permittivity and Born charges with their ground state (32 atoms, 24 k-points, further k-points of its own for the field's response): 86 s on 16 vCPUs (AMD EPYC).", "pydefect, finite-size charge corrections, 18 runs: 2 to 3 s each on 4 vCPUs, summing to 42 s.", "Its runs, timed or not, include those on the perfect crystal, and the semilocal search for the defect's structures."]}}